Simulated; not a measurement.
{"formula": "LaCu2O4", "space_group": "I4_1/a", "property": "magnetic ground state among collinear orders", "method": {"name": "r²SCAN", "program": "dft", "known_error": "On insulators without a U in our tests, it told rightly whether a magnet has a net moment or is an antiferromagnet in 124 of 135, missed measured ordered moments by 0.4 μB on average, and gave an order to 9 of 22 that really have none."}, "notes": ["The moments are spins alone, and a site's is that within a sphere whose radius is about 0.4 of its atom's shortest bond."], "caution": "Some of these results are doubtful; see the notes after them.", "values": {"magnetic_order": "antiferromagnetic", "kind_of_order_is_decided_in_this_method": false, "net_moment_μB_per_formula_unit": 0.0, "site_moments_μB": {"Cu": [0.56, -0.56, 0.06, -0.06], "O": [0.07, -0.07]}, "list_of_orders_from_another_structure_or_filling": [{"order": "parallel spins", "energy_meV_per_magnetic_atom": 0}, {"order": "spins opposed in half of the Cu–Cu pairs at 2.94 Å, 1/4 at 3.20 Å and half at 5.69 Å", "energy_meV_per_magnetic_atom": 24}, {"order": "spins opposed in all of the Cu–Cu pairs at 2.94 Å, half at 3.20 Å and all at 5.69 Å", "energy_meV_per_magnetic_atom": 44}, {"order": "spins opposed in all of the Cu–Cu pairs at 2.94 Å, half at 3.20 Å and none at 5.69 Å", "energy_meV_per_magnetic_atom": 47}]}, "structure": {"origin_choice": 2, "cell": {"a": 5.88, "c": 9.743}, "sites": [["La", "4a", 0, 0.25, 0.125], ["Cu", "8d", 0, 0, 0.5], ["O", "16f", 0.1429, 0.0249, 0.3261]], "relaxed_in": "r²SCAN", "starting_structure": "a calculated one from the Alexandria database"}, "ground_state": {"method": "r²SCAN", "program": "dft", "energy_above_hull_meV_per_atom": 0}, "notes_on_the_results": {"notes": ["By their coarse meshes of k-points, the list's energies can be several meV off.", "The runs in the list of orders had another structure, spin state or filling of the orbitals than the ground state, so their energies don't measure the coupling of its spins.", "The magnetic order is undecided, since the lowest states are too close to rank with confidence. One of them has a net moment of 1.0 μB per formula unit, and the values are for another. Spins are opposed in half of the Cu–Cu pairs at 2.94 Å. The spins form (110) layers 2.1 Å apart, two up and two down.", "No state is clearly lower than this one, of those found from eight collinear starts. The list's distances and energies, per magnetic atom, are from rougher runs with fewer k-points, on the structure to which parallel spins first relaxed. The order that ends lowest has half at 2.94 Å and half at 5.69 Å opposed. With the two compared states relaxed and with the full k-points, this state lies 2.3 meV per magnetic atom above parallel spins. That is within these runs' error. The list leaves out further states, from +73 up. The atoms that count as magnetic here are half of the Cu.", "Parallel spins gain 22 meV per magnetic atom when they are relaxed from this order's own structure. The comparison of the orders is with that state, on a finer k-mesh than the other final runs', on whose own mesh it lies 2.3 meV per magnetic atom below this one.", "In its magnetic order, a distortion strains the crystal by up to 1.5% and shifts atoms by up to 0.05 Å, which is averaged out in the structure that is given. Before that averaging, half of Cu has 4 O (2 at 1.93 and 2 at 1.94 Å) and half has 4 O (2 at 1.85 and 2 at 1.86 Å).", "Without a U, the gap in r²SCAN of a compound with moments on an open d shell can be several times too narrow."]}}